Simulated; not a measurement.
{"formula": "Ti4Fe", "space_group": "I4/mmm", "property": "plasma frequency and Fermi velocity", "method": {"name": "r²SCAN", "program": "The DFT code and BoltzTraP2 26.3.1", "known_error": "In our tests on 28 metals, its plasma frequencies missed the measured ones by 13% in the median and were mostly too high, most of all in the magnets Fe and FeSn, at 1.7 and 2.6 times the measured."}, "notes": ["BoltzTraP2 interpolated the bands from 4232 irreducible k-points. The sums over the Fermi surface are at 300 K, without spin–orbit coupling, averaged over magnetic domains. The plasma frequency is Drude's, unscreened. All electrons are taken to have one mean free path λ, which isn't calculated. Correlations that make electrons heavier are left out.", "These are the figures of the magnetic order that is given, and can change much with that order.", "The remaining notes are on the crystal's structure and ground state.", "Another structure of this formula, one from Alexandria in space group I4/m, lies 19 meV per atom below the crystal.", "r²SCAN puts the magnetic metals Cr, Fe and Co too low in energy beside many of their compounds, so one that has been made can seem unstable, most of all where that element is among its competing phases."], "caution": "The crystal's structure or ground state is in some doubt; see the notes after the results.", "structure": {"cell": {"a": 2.967, "c": 17.517}, "sites": [["Ti", "4e", 0, 0, 0.1921], ["Ti", "4e", 0, 0, 0.4168], ["Fe", "2a", 0, 0, 0]], "relaxed_in": "r²SCAN", "starting_structure": "a calculated one from the Alexandria database"}, "values": {"plasma_frequency_eV": 3.34, "rms_fermi_velocity_1e5_m_per_s": 2.75, "resistivity_times_mean_free_path_1e-16_ohm_m2": 13.0, "lowest_plasma_frequency_eV": 2.22, "highest_plasma_frequency_eV": 3.78, "resistivity_times_mean_free_path_along_best_axis_1e-16_ohm_m2": 9.97, "resistivity_times_mean_free_path_along_worst_axis_1e-16_ohm_m2": 32.4}, "ground_state": {"method": "r²SCAN", "program": "dft", "energy_above_hull_meV_per_atom": 61, "magnetic_order": "antiferromagnetic", "kind_of_order_is_decided_in_this_method": false}, "notes_on_the_results": {"notes": ["The plasma frequency is 3.78 eV in the ab plane and 2.22 along c, with a root mean square of 3.34. On their own k-mesh, these sums have 0.87 states per eV and atom at the Fermi level.", "The resistivity times λ is 9.97 × 10⁻¹⁶ Ω m² in the ab plane and 32.4 along c, with a harmonic mean of 13.0.", "The remaining notes are on the crystal's structure and ground state.", "The magnetic order is undecided, since the lowest states are too close to rank with confidence. DFT often gives a metal weak moments that the real one lacks, so this one's may not be real."]}, "run_times": {"this_property": ["r²SCAN single point with band energies, 17 runs (10 atoms, 576 k-points, spin-polarised): from 29 s (bands at 108 k-points) to 95 s (bands at 524 k-points) on 16 vCPUs (Intel Xeon), summing to 15 min.", "BoltzTraP2, band interpolation and Boltzmann transport, 4 runs (10 atoms, 22 bands): from 5 s (108 irreducible k-points) to 16 s (1,573 irreducible k-points) on 4 vCPUs (AMD EPYC), summing to 34 s.", "BoltzTraP2, band interpolation and Boltzmann transport (10 atoms, 22 bands, 4,232 irreducible k-points): 76 s on 32 vCPUs (AMD EPYC).", "Together these used 4.7 vCPU-hours."]}}